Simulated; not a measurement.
{"formula": "Cs3NpO4(OH)2·3H2O", "space_group": "C2/c", "property": "Mössbauer parameters", "of": {"nucleus": "237Np"}, "method": {"name": "r²SCAN", "program": "dft", "known_error": "In our tests its isomer shifts missed 6 measured ones by 6 mm/s on average, of a range of 92."}, "notes": ["The parameters are for atoms at rest. They are calculated with harder PAW data than usual. Velocities are for the γ ray of 59.54 keV. The coupling is eQVzz, for the ground level's tabulated quadrupole moment Q of +3886 mb (Stone, IAEA, INDC(NDS)-0833, 2021).", "The isomer shift is against NpAl₂, from the density at the nucleus by a straight line that is fitted to the measured shifts of 6 sites. So few sites, of which only one is in a metal, make the known error itself unsure. The one of Np(VI) was missed by 16 mm/s when it was left out of the fit. We haven't compared this nucleus's calculated couplings with measured ones.", "Spin–orbit coupling is left out, which can move the gradients at and beside Np. In our tests it moved some heavy elements' by next to nothing, and Bi's in Bi₂Se₃ by over half.", "The remaining notes are on the crystal's structure and ground state.", "Where empty 5f levels set the gap, that in r²SCAN can be far narrower than a hybrid functional's, and we haven't tested it against measurement.", "With spin–orbit coupling a gap in r²SCAN is usually too narrow, so it needn't be nearer the real one than the gap without."], "values": {"sites": {"Np": {"isomer_shift_mm_per_s": -76, "quadrupole_coupling_mm_per_s": -124.65, "Vzz_1e21_V_per_m2": -63.7, "asymmetry": 0.34, "Vzz_axis": "at 88° to its shortest bond (to O)"}}}, "structure": {"cell": {"a": 12.582, "b": 11.5, "c": 8.035, "beta": 92.24}, "sites": [["Cs", "4e", 0, 0.0633, 0.25], ["Cs", "8f", 0.1993, 0.4089, 0.4539], ["Np", "4c", 0.25, 0.25, 0], ["O", "4e", 0, 0.5193, 0.25], ["O", "8f", 0.0715, 0.1839, 0.5817], ["O", "8f", 0.0784, 0.3436, 0.9929], ["O", "8f", 0.186, 0.1238, 0.8817], ["O", "8f", 0.2215, 0.1797, 0.2037], ["H", "8f", 0.0139, 0.2424, 0.5647], ["H", "8f", 0.0303, 0.4275, 0.838], ["H", "8f", 0.0592, 0.385, 0.0921], ["H", "8f", 0.097, 0.186, 0.6975]], "relaxed_in": "r²SCAN", "starting_structure": "a calculated one from the Materials Project"}, "ground_state": {"method": "r²SCAN", "program": "dft", "energy_above_hull_meV_per_atom": 0, "magnetic_order": "none"}, "run_times": {"this_property": ["r²SCAN single point with electric field gradients (42 atoms, 80 k-points, 800 eV cutoff): 74 s on 16 vCPUs (AMD EPYC)."]}}